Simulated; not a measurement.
{"formula": "SiS2", "space_group": "P2_1/c", "property": "point defect", "of": {"defect": "P on S's site", "site": ["S", "4e", 0.4054, 0.1372, 0.5843]}, "method": {"name": "r²SCAN supercell at one k-point, searched from several starting structures in PBEsol, corrected for its size, and set against HSE06's band edges", "program": "VASP 6.6.1, with our DFT code for the band edges and the permittivity, and pydefect 0.10.1 for the correction", "known_error": "Twenty-four acceptors' levels were 0.26 eV from measured ones on average, and mostly too deep; formation energies were 0.5 eV off for Schottky and Frenkel pairs, nearly all in halides, and a like calculation of neutral oxygen vacancies was 0.8 eV off."}, "notes": ["The remaining notes are on the crystal's structure and ground state.", "The gap in r²SCAN is typically 20 to 30% too narrow, by our tests."], "caution": "Some of these results are doubtful; see the notes after them.", "values": {"host_band_gap_eV": 3.86, "stable_charges": [1, 0, -1], "transition_levels": [{"charges": "+1/0", "above_valence_band_eV": 0.71, "below_conduction_band_eV": 3.15}, {"charges": "0/-1", "above_valence_band_eV": 2.2, "below_conduction_band_eV": 1.66}], "formation_energy_with_fermi_level_at_valence_band_top_eV": {"+1": 0.49, "0": 1.2, "-1": 3.41}, "formation_energy_with_fermi_level_in_mid_gap_eV": 1.2, "growth_for_these_energies": {"favours_the_defect": "most", "chemical_potentials_from_elements_at_0_K_eV": {"P": -0.11, "S": -0.99}, "in_equilibrium_with": ["solid SiP₂ from the Materials Project"]}, "unpaired_electrons": {"+1": 0, "0": 1, "-1": 0}, "capture_of_a_carrier": {"charge_before": -1, "captures": "hole", "zero_phonon_line_eV": 2.2, "relaxation_energy_eV": 0.38, "mean_phonon_energy_meV": 59, "huang_rhys_factor": 6.4, "classical_barrier_to_nonradiative_capture_eV": 2.19, "emission_peak_if_radiative_eV": 1.82, "emission_width_at_300_K_eV": 0.39}}, "structure": {"cell": {"a": 7.39, "b": 7.52, "c": 15.081, "beta": 101.89}, "sites": [["Si", "4e", 0.0591, 0.1406, 0.3365], ["Si", "4e", 0.1966, 0.1294, 0.6645], ["Si", "4e", 0.3653, 0.1295, 0.0009], ["S", "4e", 0.0863, 0.611, 0.9036], ["S", "4e", 0.0894, 0.1276, 0.921], ["S", "4e", 0.2242, 0.6228, 0.2308], ["S", "4e", 0.2554, 0.1409, 0.2495], ["S", "4e", 0.4054, 0.1372, 0.5843], ["S", "4e", 0.4143, 0.6184, 0.5713]], "relaxed_in": "r²SCAN", "starting_structure": "a calculated one from the Materials Project"}, "ground_state": {"method": "r²SCAN", "program": "our DFT code", "energy_above_hull_meV_per_atom": 18, "magnetic_order": "none"}, "notes_on_the_results": {"notes": ["Charges from +1 to −1 were calculated, in a supercell of 72 atoms whose images lie 10.5 Å apart. There, at one mean-value k-point, away from Γ, VASP relaxed eleven defect structures with PBEsol, and then, with r²SCAN, the best at each charge that the defect held. A relaxation stops, often at its first step in the second functional, once it is predicted to gain under 4 meV more in the first or 8 meV in the second, and that gain is counted. One that runs out of steps may have up to 50 meV left. The size correction (after Kumagai and Oba) uses a static permittivity of 5.5 to 6.4 by axis. Of three sites it is on the one that is lowest at a charge of −1, by 0.10 and 0.16 eV in PBEsol. Its other charges were started only there, and on another site its levels may differ. Of the six sites that S has, only three were calculated.", "Aligned by the mean electrostatic potential, HSE06's valence-band top lies 0.46 eV below r²SCAN's, and its conduction-band bottom 0.20 eV above r²SCAN's, whose gap is 3.20 eV with the supercell's settings. Unless it is said below, a deep level stays put while those edges move, so its depth changes by that edge's shift.", "At a charge of −1, it has 2 Si at 2.15 Å, where S had 2 Si at 2.15 Å. At a charge of 0, with one unpaired electron and 75% of the atoms' spin on one P, it has 2 Si at 2.24 Å, where S had 2 Si at 2.15 Å. At a charge of +1, it has 1 S at 2.24 Å and 2 Si at 2.31 Å, where S had 2 Si at 2.15 Å, and lies 0.8 Å off the site, and 2 S atoms have moved 0.6 to 0.7 Å towards the defect's site.", "At a charge of −1 the defect can capture a hole from the valence-band top, which frees 2.20 eV. The atoms then move, by 1.4 amu^½ Å in mass-weighted distance, and give 0.38 eV to phonons, so the emission peaks at 1.82 eV. Of that relaxation, 0.09 eV is the correction for the cell's size, mostly for the ions' polarisation beyond it. The motion and its forces are only those within the cell. By the forces that set off that motion, the phonons' mean energy is 59 meV, and so the Huang–Rhys factor is 6.4. That makes the band 0.35 eV wide at half its height in the cold, and 0.39 eV at 300 K. The two states' parabolas cross 2.2 eV up, which is the classical barrier to capture without light. Any error in HSE06's gap passes into these energies. Stiff modes rule the phonons' mean energy, so the Huang–Rhys factor is a lower bound. The hole is taken from its band's edge, though by this method it first traps itself in this crystal, by 0.19 eV, which would lower the zero-phonon line by as much. In our tests in GaN, this method's emission peaks were 0.15 to 0.9 eV too low.", "With the Fermi level less than 0.46 eV below the conduction-band bottom its energy is below zero, so it would form until it had pushed the Fermi level back.", "Only the nearest neighbours are listed, so longer bonds may be left out. HSE06 often makes so wide a gap too narrow, by a few tenths of an eV or, in the widest, by over 2 eV, so levels may lie further from one edge or both than is given, and one just inside the true gap may be missed. The edges' error also passes into the formation energies of charged states, and of those with a shallow or localised carrier.", "The remaining notes are on the crystal's structure and ground state.", "The crystal lies 18 meV per atom above another structure of this formula, one built by analogy with a form of GeS₂, in space group P2_1/c too, whose strongest bonds, judged by their lengths, form layers.", "Another structure of this formula, a measured one (COD 1010272) in space group Ibam, whose strongest bonds, judged by their lengths, form chains, lies 16 meV per atom below the crystal."]}, "run_times": {"this_property": ["Our DFT code, r²SCAN single point (36 atoms, 12 k-points): 10 s on 4 vCPUs (AMD EPYC).", "Our DFT code, HSE06 single point with band energies (36 atoms, 9 k-points, bands at 1 k-point): 1.7 min on 32 vCPUs (AMD EPYC).", "Our DFT code, r²SCAN single point with band energies (36 atoms, 24 k-points, bands at 4 k-points): 14 s on 16 vCPUs (AMD EPYC).", "Our DFT code, r²SCAN DFPT Γ-point phonons, permittivity and Born charges with their ground state (36 atoms, 12 k-points, further k-points of its own for the field's response): 2.0 min on 16 vCPUs (AMD EPYC).", "pydefect, finite-size charge corrections, 11 runs: 2 to 3 s each on 4 vCPUs (AMD EPYC), summing to 26 s.", "Its runs, timed or not, include those on the perfect crystal, and any on an element, but not those behind its hull of competing phases."]}}